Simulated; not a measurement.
{"formula": "Cu2CdSiTeSe3", "space_group": "Cm", "property": "point defect", "of": {"defect": "Mg on Cu's site"}, "method": {"name": "HSE06 supercell at one k-point, with the atoms held where r²SCAN left them after a search in PBEsol, and corrected for its size", "program": "VASP 6.6.1, with our DFT code for the band gap and the permittivities, and pydefect 0.10.1 for the correction", "known_error": "Twenty donors' levels were 0.13 eV from measured ones on average, but the eight deeper than 0.1 eV were 0.3 off and the worst 1.2."}, "notes": ["Charges from +1 to −1 were calculated, in a supercell of 48 atoms whose images lie 10.7 Å apart. There, at one mean-value k-point, away from Γ, VASP relaxed ten defect structures with PBEsol, and then, with r²SCAN, the best at each charge that the defect held. A relaxation stops, often at its first step in the second functional, once it is predicted to gain under 4 meV more in the first or 8 meV in the second, and that gain is counted. One that runs out of steps may have up to 50 meV left. The size correction (after Kumagai and Oba) uses a static permittivity of 11.2 to 12.0 by axis.", "Only the nearest neighbours are listed, so longer bonds may be left out.", "A shallow level's depth isn't the hybrid's own, since the model takes its mass and permittivity from the study in r²SCAN.", "The remaining notes are on the crystal's structure and ground state.", "r²SCAN puts Cu's and Ag's filled d levels too high, so such a compound's gap is typically 0.6 to 1.1 eV too narrow, and can close."], "caution": "Some of these results are doubtful; see the notes after them.", "values": {"host_band_gap_eV": 1.37, "stable_charges": [1, 0], "transition_levels": [{"charges": "+1/0", "above_valence_band_eV": 1.36, "below_conduction_band_eV": 0.01, "kind": "shallow donor"}]}, "structure": {"cell": {"a": 8.287, "b": 8.237, "c": 6.878, "beta": 126.03}, "sites": [["Cu", "4b", 0, 0.2373, 0], ["Cd", "2a", 0.4943, 0, 0.4776], ["Si", "2a", 0.9767, 0, 0.4798], ["Te", "2a", 0.3524, 0, 0.7599], ["Se", "2a", 0.8913, 0, 0.7448], ["Se", "4b", 0.3576, 0.2779, 0.2237]], "relaxed_in": "r²SCAN", "starting_structure": "a calculated one from the Open Quantum Materials Database"}, "ground_state": {"method": "r²SCAN", "program": "our DFT code", "energy_above_hull_meV_per_atom": 21, "magnetic_order": "none"}, "notes_on_the_results": {"notes": ["VASP then ran HSE06 on two of the defect's structures and on the perfect cell, with the atoms held. Those are the states that were stable in r²SCAN or might become so, and the hybrid hasn't tested any other charge. The valence-band top is the perfect cell's highest level, moved by r²SCAN's step from its k-point to the true top, and the gap of 1.4 eV is HSE06's by our DFT code. These values leave out spin–orbit coupling, which narrows the ground state's gap by 0.06 eV.", "As the Fermi level rises through the gap, the defect's charge goes from +1 to 0. (+1/0) is shallow: no deeper state of its electron was found, and a hydrogen-like model with a calculated band mass of 0.13 free-electron masses binds it by roughly 0.013 eV. No negative state was found to be stable in the gap.", "Counting from the valence-band top, the study from r²SCAN's energies, in the same gap, has (+1/0) shallow, about 0.013 eV from the conduction-band bottom by a hydrogen-like model.", "At a charge of +1, it has 3 Se at 2.55 Å and 1 Te at 2.72 Å, where Cu had 3 Se at 2.43 Å and 1 Te at 2.56 Å.", "At a charge of −1 the extra electrons spread widely from each of the search's usual starting structures that settled in PBEsol, whose conduction band lies too low. So four distorted starting structures were relaxed again at a k-point where that band lies 0.34 eV higher. None gave a settled structure with those electrons localised in the gap. A DX centre isn't ruled out."]}, "run_times": {"this_property": ["Our DFT code, r²SCAN single point (8 atoms, 60 k-points): 6 s on 4 vCPUs (AMD EPYC 9R45).", "Our DFT code, HSE06 single point with band energies (8 atoms, 75 k-points, bands at 3 k-points): 87 s on 16 vCPUs (Intel Xeon 6975P-C).", "Our DFT code, r²SCAN single point with band energies (8 atoms, 5×5×5 k-mesh, bands at 4 k-points): 13 s on 4 vCPUs (Intel Xeon 6975P-C).", "Our DFT code, r²SCAN DFPT Γ-point phonons, permittivity and Born charges with their ground state (8 atoms, 200 k-points, further k-points of its own for the field's response): 3.0 min on 16 vCPUs (AMD EPYC).", "pydefect, finite-size charge corrections, 11 runs: 2 to 3 s each on 4 vCPUs (AMD EPYC), summing to 25 s.", "Its runs, timed or not, include those on the perfect crystal, and the semilocal search for the defect's structures."]}}